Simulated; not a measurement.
{"formula": "Cu5ScS4", "space_group": "Immm", "property": "refractive index and optical absorption", "method": {"name": "r²SCAN by independent particles, moved to HSE06's gap, without excitons, local fields, phonons or spin–orbit coupling", "program": "dft", "known_error": "In our tests on 54 crystals with direct gaps over 1.2 eV, it missed the refractive index measured below the gap by 3% on average, while Abbe numbers were about a quarter too high, and absorption near the edge was often only half the measured."}, "notes": ["The onsets share the error of HSE06's gap. In our tests on 80 compounds of Cu or Ag, HSE06 missed the measured gap by 0.35 eV on average, and was usually too narrow.", "The remaining notes are on the crystal's structure and ground state.", "r²SCAN puts Cu's and Ag's filled d levels too high, so such a compound's gap is typically 0.6 to 1.1 eV too narrow, and can close."], "caution": "Some of these results are doubtful; see the notes after them.", "values": {"refractive_index_at_long_wavelengths": 3.09, "electronic_permittivity": 9.55, "refractive_index_at_589_nm": 3.5, "refractive_index_at_589_nm_by_polarisation": {"along a": 3.28, "along b": 3.7, "along c": 3.53}, "birefringence_at_long_wavelengths": 0.202, "birefringence_at_589_nm": 0.418, "abbe_number": null, "onset_of_direct_absorption_at_1_per_μm_eV": 1.68, "onset_above_band_gap_eV": 0.18, "onset_of_direct_absorption_at_10_per_μm_eV": 2.42, "direct_absorption_at_589_nm_per_μm": 5.8, "efficiency_of_an_ideal_solar_cell_0.5_μm_thick_by_direct_absorption_percent": 28.3}, "structure": {"cell": {"a": 3.73, "b": 6.817, "c": 12.391}, "sites": [["Cu", "2a", 0, 0, 0], ["Cu", "8l", 0, 0.2122, 0.3185], ["Sc", "2d", 0.5, 0, 0.5], ["S", "4h", 0, 0.2693, 0.5], ["S", "4j", 0.5, 0, 0.2846]], "relaxed_in": "r²SCAN", "starting_structure": "a calculated one from the Alexandria database"}, "ground_state": {"method": "r²SCAN", "program": "dft", "energy_above_hull_meV_per_atom": 97, "magnetic_order": "none"}, "notes_on_the_results": {"notes": ["Every transition is moved up by 0.86 eV, which makes the least direct gap 1.50 eV, as in HSE06. That is also its band gap.", "The transition across r²SCAN's least direct gap, at Γ, is allowed: its Kane energy 2|p|²/m is 1.04 eV, as a mean over polarisations (3.1 along a, 0.00 along b and 0.00 along c).", "Some polarisation reaches 1 per μm at 1.51 eV, and at 2.05 eV all of them do, a spread of 0.54 eV. By axis, it is first reached at 1.51 eV along a, 1.79 eV along b and 2.05 eV along c.", "Up to 9 eV, the mean ε₂, smoothed by 0.1 eV, has peaks of 9.7 at 2.9 eV, 11 at 3.7 eV and 9.7 at 4.4 eV.", "Light of 589 nm lies above the direct gap, so the index there is the real part of a complex one, which we haven't tested and which can change fast with the wavelength. The mean index rises by 0.4312 from 656 to 486 nm, for an Abbe number of 5.8, which doesn't count, since the crystal absorbs at or near those wavelengths.", "Sunlight (AM1.5G) offers 29.0 mA/cm² above the band gap of 1.50 eV, of which a film 500 nm thick on a mirror, with no reflection at its front, absorbs 25.6. With only the radiative loss of a perfect absorber with that gap, a film's efficiency would be 28.3%. That is as uncertain as the absorption near the edge.", "The shift exceeds the gap that it corrects, so the strength of the absorption near the edge is uncertain."]}, "run_times": {"this_property": ["HSE06 single point with band energies (10 atoms, 135 k-points, bands at 11 k-points): 24 s on 16 vCPUs (AMD EPYC).", "r²SCAN single point with independent-particle optics (10 atoms, 225 k-points, 103 bands, k·p interpolation between the k-points): 66 s on 4 vCPUs (AMD EPYC).", "r²SCAN single point with independent-particle optics (10 atoms, 225 k-points, 1 k-point for the optics, 19 empty bands): 24 s on 4 vCPUs (AMD EPYC).", "Together these used 12 vCPU-minutes."]}}